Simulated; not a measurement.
{"formula": "WO3", "space_group": "P6_3/mcm", "property": "large polarons", "method": {"name": "r²SCAN, by Fröhlich's model and Feynman's solution of it, from the band masses, the Born charges and the vibrations at Γ", "program": "dft", "known_error": "In our tests on six simple semiconductors and halides, the electrons' coupling lay within 20% of the value that follows from measurements in five (listed by Devreese, arXiv:cond-mat/0004497) and was half of it in CuCl (whose measured phonon we took from memory), and holes, edges of d or f bands and compounds of Pb, Bi or Po weren't tested."}, "notes": ["The values leave out spin–orbit coupling.", "The remaining notes are on the crystal's structure and ground state.", "The gap in r²SCAN is typically 20 to 30% too narrow, by our tests."], "caution": "Some of these results are doubtful; see the notes after them.", "values": {"electron_frohlich_coupling": null, "electron_polaron_binding_meV": null, "electron_polaron_mass_m_e": null, "hole_frohlich_coupling": null, "hole_polaron_binding_meV": null, "hole_polaron_mass_m_e": null, "mean_longitudinal_polar_phonon_meV": null}, "structure": {"cell": {"a": 7.453, "c": 7.498}, "sites": [["W", "6g", 0.464, 0, 0.25], ["O", "6f", 0.5, 0, 0], ["O", "12j", 0.2076, 0.7841, 0.25]], "relaxed_in": "r²SCAN", "starting_structure": "a calculated one from the Materials Project"}, "ground_state": {"method": "r²SCAN", "program": "dft", "energy_above_hull_meV_per_atom": 15, "magnetic_order": "none"}, "notes_on_the_results": {"notes": ["A vibration at Γ is imaginary, at 146i cm⁻¹, so the crystal would distort. That vibration's kinetic energy is 80% O and 20% W. The model can't be solved with that vibration. ε∞, which doesn't depend on the vibrations, is 5.04.", "The remaining notes are on the crystal's structure and ground state.", "The crystal lies 15 meV per atom above another structure of this formula, a measured one (COD 2106293) in space group P-1."]}, "run_times": {"this_property": ["r²SCAN DFPT Γ-point phonons, permittivity and Born charges with their ground state (24 atoms, 4×4×4 k-mesh, further k-points of its own for the field's response): 2.1 min on 16 vCPUs (AMD EPYC).", "r²SCAN single point with band energies (24 atoms, 3×3×3 k-mesh, bands at 42 k-points): 9 s on 16 vCPUs (AMD EPYC).", "Together these used 37 vCPU-minutes."]}}